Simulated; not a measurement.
{"formula": "Cu4AuZn", "space_group": "P6/mmm", "property": "orbital make-up of the electronic states", "method": {"name": "r²SCAN, with Löwdin's projections of the states", "program": "our DFT code", "known_error": "In our tests on 61 crystals, our DFT code and VASP agreed within 0.05 eV on a centre and 1 point on a share nine times in ten, but another choice of orbitals often changes a share by 10 to 60% of itself, and typically moves a centre by 0.1 eV, or by 0.3 for an early metal's d and 0.7 for a metal's p."}, "notes": ["Our DFT code projects the states on free atoms' orbitals, made orthogonal by Löwdin's method, and our own script averages over energy, so counts and shares are approximate.", "A shell's centre is the mean energy of the middle 80% of its filled states, over all its element's atoms, and its marks are the means around their 10% and 90% points. Its count includes its share of the bonds, so a formally empty shell has one too.", "In our tests against measurement (in arXiv:1505.05245 and arXiv:2007.11150), r²SCAN put the d states of Zn and Cd 1.6 to 3.2 eV too high.", "Energies are from the Fermi level, and states are counted down to −12 eV, or −17 for Zn 3d. A shell may have gaps between its marks, so its centre is a mean and needn't be a level. Weight in a distant band can pull a mark far out, and the centre too.", "Densities of states are of both spins, and are converged to about 5%, except beside narrow peaks and in dips. Those at the Fermi level are averaged over about 0.1 eV, so beside a steep edge they take in its tail.", "These states are calculated without spin–orbit coupling, which would split Au 5d."], "caution": "Some of these results are doubtful; see the notes after them.", "structure": {"cell": {"a": 4.171, "c": 5.15}, "sites": [["Cu", "4h", "1/3", "2/3", 0.2563], ["Au", "1a", 0, 0, 0], ["Zn", "1b", 0, 0, 0.5]], "relaxed_in": "r²SCAN", "starting_structure": "a calculated one from the Alexandria database"}, "values": {"filled_shells": {"Cu 3d": {"electrons_per_atom": 9.8, "centre_eV": -2.95, "lower_mark_eV": -4.4, "upper_mark_eV": -1.9}, "Au 5d": {"electrons_per_atom": 9.7, "centre_eV": -5.23, "lower_mark_eV": -6.6, "upper_mark_eV": -2.7}, "Zn 3d": {"electrons_per_atom": 10.0, "centre_eV": -7.64, "lower_mark_eV": -7.9, "upper_mark_eV": -6.7}}, "states_at_the_fermi_level_per_eV_per_atom": 0.28, "mean_states_per_eV_per_atom_in_ranges_from_the_fermi_level": {"−1.5 to 0 eV": 0.33, "−0.3 to 0 eV": 0.31, "0 to 0.3 eV": 0.31, "0 to 1.5 eV": 0.25}, "shares_at_the_fermi_level_percent": {"Cu 3d": 23, "Au 5d": 5, "the rest": 72}, "states_at_the_fermi_level_per_eV_per_atom_of_its_element": {"Cu 3d": 0.096, "Au 5d": 0.078, "Zn 3d": 0.007}}, "ground_state": {"method": "r²SCAN", "program": "our DFT code", "energy_above_hull_meV_per_atom": 54, "magnetic_order": "none"}, "notes_on_the_results": {"notes": ["Within 1.5 eV of the Fermi level the density of states, per eV and atom and averaged over about 0.1 eV, is highest (0.44) at the lower end of that range. Within 1.5 eV of the Fermi level it is lowest (0.17) at the upper end of that range.", "The rest of the states lies in shells that aren't named, such as most elements' outer s, or in no orbital, as between the atoms. At the Fermi level it is so large that the named shells are a poor description. Most metals' empty p shells aren't projected on, so their neighbours' counts and shares take in part of that weight.", "The remaining notes are on the crystal's structure and ground state.", "Another structure of this formula, one from Alexandria in space group P2_1/m, lies 45 meV per atom below the crystal."]}, "run_times": {"this_property": ["Our DFT code, r²SCAN single point with density of states (6 atoms, 700 k-points, 4,212-point k-mesh for the density of states): 29 s on 4 vCPUs (Intel Xeon)."]}}